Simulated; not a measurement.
{"material": "amorphous SiO₂/largely crystalline HfO₂ with an oxide layer of 75% Ca and 25% Sc", "family": "dipole layers between amorphous silica and largely crystalline hafnia", "design": {"dopant": "Ca", "codopant": "Sc", "share": 25}, "added_cations_1e14_per_cm2": {"Ca": 5.44, "Sc": 1.81}, "method": "Learned potentials made this structure. NEP89 quenched the two films, and PET-MAD relaxed them, and then, with every mass set to 25 u, melted the middle of the stack at 5000 K, held it at 3200 K for 4.5 ps, cooled it to 1400 K in 9 ps and then to 100 K, and relaxed it. r²SCAN at 500 eV (PAW, Γ point, dipole correction) then relaxed it for up to 12 steps, towards 0.12 eV/Å. Atoms tagged 0 stayed where the potentials put them, and those tagged 2 moved as one body. The undoped stacks' and crystalline oxides' values were calculated beforehand in the DFT code, with the same PAW files. A threshold shift is the vacuum step of a blank, which is the same stack with a layer of HfO₂, less this stack's.", "check_against_measurements": "This method missed its check: for six elements, differences between mean shifts were 0.32 V off, where 0.25 was allowed and predicting no change gives 0.44. That supports a large change's direction, and not its size. The other quantities are unchecked. No measured shift was compared for Ca. Measured with Sc alone, in other stacks: −0.05 V for a whole film of its oxide, with fixed charge taken out (Adachi et al., ECS Transactions 11(4), 157, 2007).", "limits": "There is no silicon channel, gate metal or fixed charge, and the layer was put at the interface by hand. The potentials have no explicit long-range electrostatics. PET-MAD's energies favour large dipoles more than r²SCAN's do, so it probably exaggerates differences between layers. The slab's free faces can set its gap. The melt's height is fixed by an assumed volume for each oxide, which the added thickness mostly repeats.", "note": "This is one small glass. Its step scatters from glass to glass by 0.6 to 1.2 V, depending on the layer, so only the mean of many is a prediction. A state's shares are as the DFT code divides it among the atoms, and another division would give other shares.", "zero_of_the_shifts": "The blank only adds HfO₂ to HfO₂, which should shift nothing, yet its vacuum step lies 0.26 ± 0.05 V from that of the stack with no layer, for an unknown cause. So the zero of these shifts is unsure by about that much, and those from the blank were mostly more negative than the measured ones.", "threshold_shift_of_all_cells_V": {"mean": -0.64, "standard_error": 0.078, "cells": 128, "mean_from_the_stack_with_no_layer": -0.376}, "r2SCAN": {"vacuum_step_hafnia_less_silica_eV": 0.122, "slab_gap_eV": 3.387, "highest_filled_state_shares": {"Si": 0.0, "O": 0.94, "Hf": 0.06, "Ca": 0.0, "Sc": 0.0}, "lowest_empty_state_shares": {"Si": 0.26, "O": 0.61, "Hf": 0.02, "Ca": 0.11, "Sc": 0.0}, "threshold_shift_V": -1.282, "largest_force_left_eV_per_angstrom": 0.117, "dopants": {"Ca": {"effective_coordination_number": 4.5, "oxygen_bond_angstrom": 2.302, "share_of_its_oxygens_on_Si": 0.55, "share_of_its_oxygens_on_Hf": 0.5}, "Sc": {"effective_coordination_number": 5.45, "oxygen_bond_angstrom": 2.076, "share_of_its_oxygens_on_Si": 0.27, "share_of_its_oxygens_on_Hf": 0.73}}, "Si_O_Si_bridges": 41, "oxygens_on_one_Si": 14, "O_O_bonds": 0}, "structure_from_the_learned_potentials": {"cell_angstrom": [10.5, 10.5, 29.0], "elements": "Si Si O O Si O Si O Si Si O O O O O O Si O O Si O O Si O O O O O Si O O O O Si O O Si Si O O Si O Si Si O O Si Si O O O O O O Si O O O O O O O Si O O Si O Si Si O O Si O O O O O O Hf O Hf O O O Hf O O O O O O O Hf O O Hf O O O Hf O Hf Hf Hf Hf O Hf O Hf Hf O Hf O O O O O Hf O O Hf Hf O O Hf Hf O O O O O O O O O Hf Hf O O O Hf O Hf Hf Ca O Sc O Ca Ca Ca O O O Sc O O Ca O Ca O", "tags": "01010000111000011101111001001111111001100001110001010110001110011110111022211112211121111122122211112122122121122121211221212111121112221121111211111111111111111", "positions_angstrom": [[4.026, 0.804, 6.166], [5.897, 4.304, 15.398], [7.85, 9.579, 5.32], [7.333, 6.871, 10.206], [6.425, 9.243, 6.077], [7.815, 1.216, 8.533], [9.622, 6.257, 5.995], [5.628, 2.714, 8.813], [4.416, 8.084, 10.533], [2.166, 2.724, 10.728], [1.424, 6.154, 12.006], [0.784, 2.546, 5.475], [5.471, 4.987, 5.526], [0.204, 5.222, 5.294], [9.85, 6.064, 7.614], [5.044, 7.569, 9.125], [6.983, 2.105, 9.577], [1.401, 10.014, 9.473], [6.724, 6.075, 7.587], [6.204, 6.399, 9.092], [9.958, 4.81, 9.669], [3.348, 3.825, 10.286], [9.499, 3.779, 10.782], [9.876, 7.841, 5.648], [8.093, 5.905, 5.485], [4.67, 9.685, 10.803], [2.8, 4.302, 5.414], [1.184, 4.244, 7.487], [7.597, 7.617, 14.501], [6.506, 1.078, 10.722], [1.601, 6.161, 9.229], [2.303, 1.903, 9.357], [2.516, 3.195, 15.232], [4.567, 3.952, 9.153], [5.534, 5.091, 9.764], [3.598, 0.368, 7.699], [8.024, 10.09, 8.443], [1.531, 6.95, 10.651], [5.241, 7.301, 11.725], [4.524, 2.376, 6.01], [1.084, 0.961, 5.778], [5.212, 10.276, 5.693], [9.383, 9.387, 5.889], [6.871, 7.483, 11.66], [9.105, 4.282, 12.252], [0.17, 10.29, 11.809], [1.238, 4.073, 5.876], [2.177, 0.593, 8.488], [4.113, 4.438, 7.667], [5.129, 2.883, 15.09], [6.049, 7.687, 5.679], [2.851, 7.91, 10.686], [2.629, 0.649, 5.297], [7.095, 9.104, 11.671], [3.73, 2.287, 15.724], [6.734, 9.429, 7.68], [9.28, 9.691, 7.495], [1.032, 0.646, 7.366], [8.132, 3.07, 10.217], [0.465, 2.948, 10.966], [7.634, 6.857, 12.961], [10.432, 10.447, 5.196], [4.257, 4.004, 6.109], [5.476, 0.338, 12.973], [8.014, 6.423, 15.562], [0.032, 9.63, 10.329], [8.947, 9.788, 9.822], [0.467, 5.274, 8.507], [6.006, 10.326, 11.585], [8.823, 8.646, 14.467], [3.465, 0.771, 15.13], [6.55, 6.152, 5.992], [5.47, 9.784, 22.992], [7.936, 8.365, 21.649], [2.92, 9.908, 23.105], [5.389, 4.938, 21.053], [6.191, 8.297, 14.777], [0.214, 1.162, 21.106], [7.575, 2.836, 17.289], [10.443, 9.936, 23.148], [9.772, 1.361, 22.795], [3.834, 8.26, 16.882], [0.188, 8.219, 21.118], [6.659, 6.103, 19.327], [9.538, 4.699, 22.662], [6.878, 0.908, 16.733], [6.632, 8.302, 17.751], [9.152, 6.717, 19.506], [4.073, 10.082, 18.838], [0.722, 2.912, 19.296], [3.031, 6.565, 23.033], [7.96, 4.513, 21.478], [4.798, 1.442, 19.085], [0.535, 3.024, 22.941], [8.404, 6.391, 23.123], [6.691, 9.969, 21.422], [6.396, 2.811, 18.881], [2.662, 6.276, 15.518], [4.063, 2.042, 17.279], [2.346, 6.5, 17.452], [5.499, 1.309, 21.186], [4.908, 8.312, 18.745], [4.175, 8.247, 22.543], [1.864, 3.02, 21.416], [7.836, 10.084, 17.928], [2.687, 8.274, 21.129], [1.576, 9.971, 21.498], [0.22, 4.811, 21.019], [4.226, 1.061, 22.796], [0.263, 0.97, 18.892], [1.32, 6.628, 19.375], [9.597, 8.04, 22.7], [0.344, 6.451, 23.004], [5.391, 8.249, 20.812], [2.765, 4.812, 21.188], [9.109, 1.584, 17.757], [5.752, 1.751, 23.804], [5.148, 4.617, 19.054], [9.029, 8.475, 17.351], [8.622, 2.971, 23.504], [6.901, 6.339, 21.605], [0.034, 4.932, 18.921], [8.01, 0.881, 22.074], [8.735, 4.384, 17.966], [4.294, 4.948, 22.697], [8.016, 6.517, 17.843], [1.326, 9.839, 19.488], [1.262, 0.698, 17.116], [1.62, 4.671, 17.675], [3.451, 3.025, 22.866], [9.324, 10.001, 19.301], [1.261, 8.301, 17.261], [7.49, 3.768, 15.233], [5.523, 6.777, 22.979], [2.705, 1.156, 21.274], [1.658, 6.475, 21.434], [9.021, 4.813, 14.188], [6.584, 10.388, 19.427], [5.983, 4.304, 23.483], [3.904, 3.126, 19.662], [2.334, 9.678, 16.067], [4.038, 6.323, 18.603], [10.473, 8.243, 18.947], [6.812, 2.818, 22.564], [1.841, 4.989, 13.948], [10.201, 6.319, 17.299], [4.356, 7.324, 15.06], [0.877, 9.236, 14.832], [0.83, 2.891, 16.569], [5.66, 10.458, 15.093], [0.316, 1.714, 13.026], [10.372, 6.257, 14.325], [2.444, 2.017, 12.131], [0.237, 7.999, 10.598], [10.218, 7.746, 15.822], [5.345, 5.534, 14.577], [10.292, 3.396, 14.576], [0.006, 8.182, 12.964], [5.978, 4.571, 17.038], [3.269, 10.472, 12.817], [3.452, 8.878, 14.345]]}, "structure_after_r2SCAN": {"cell_angstrom": [10.5, 10.5, 29.0], "elements": "Si Si O O Si O Si O Si Si O O O O O O Si O O Si O O Si O O O O O Si O O O O Si O O Si Si O O Si O Si Si O O Si Si O O O O O O Si O O O O O O O Si O O Si O Si Si O O Si O O O O O O Hf O Hf O O O Hf O O O O O O O Hf O O Hf O O O Hf O Hf Hf Hf Hf O Hf O Hf Hf O Hf O O O O O Hf O O Hf Hf O O Hf Hf O O O O O O O O O Hf Hf O O O Hf O Hf Hf Ca O Sc O Ca Ca Ca O O O Sc O O Ca O Ca O", "tags": "01010000111000011101111001001111111001100001110001010110001110011110111022211112211121111122122211112122122121122121211221212111121112221121111211111111111111111", "positions_angstrom": [[4.026, 0.804, 6.166], [5.807, 4.221, 15.275], [7.85, 9.579, 5.32], [7.317, 6.894, 10.164], [6.425, 9.243, 6.077], [7.815, 1.216, 8.533], [9.622, 6.257, 5.995], [5.628, 2.714, 8.813], [4.406, 8.112, 10.472], [2.158, 2.715, 10.714], [1.419, 6.165, 11.952], [0.784, 2.546, 5.475], [5.471, 4.987, 5.526], [0.204, 5.222, 5.294], [9.85, 6.064, 7.614], [5.012, 7.558, 9.068], [6.985, 2.112, 9.573], [1.401, 10.021, 9.467], [6.724, 6.075, 7.587], [6.184, 6.401, 9.078], [9.982, 4.816, 9.674], [3.346, 3.814, 10.278], [9.5, 3.774, 10.766], [9.876, 7.841, 5.648], [8.093, 5.905, 5.485], [4.691, 9.712, 10.698], [2.8, 4.302, 5.414], [1.184, 4.244, 7.487], [7.538, 7.556, 14.438], [6.538, 1.108, 10.747], [1.616, 6.174, 9.186], [2.281, 1.922, 9.324], [2.405, 3.103, 15.131], [4.566, 3.948, 9.156], [5.527, 5.093, 9.76], [3.598, 0.368, 7.699], [8.024, 10.09, 8.443], [1.537, 6.968, 10.606], [5.216, 7.333, 11.668], [4.524, 2.376, 6.01], [1.084, 0.961, 5.778], [5.212, 10.276, 5.693], [9.383, 9.387, 5.889], [6.846, 7.496, 11.617], [9.066, 4.293, 12.208], [0.169, 10.254, 11.792], [1.238, 4.073, 5.876], [2.177, 0.593, 8.488], [4.113, 4.438, 7.667], [5.014, 2.827, 14.922], [6.049, 7.687, 5.679], [2.839, 7.953, 10.642], [2.629, 0.649, 5.297], [7.085, 9.112, 11.632], [3.645, 2.213, 15.595], [6.734, 9.429, 7.68], [9.28, 9.691, 7.495], [1.032, 0.646, 7.366], [8.145, 3.088, 10.162], [0.463, 2.944, 10.963], [7.591, 6.821, 12.894], [10.432, 10.447, 5.196], [4.257, 4.004, 6.109], [5.421, 0.285, 12.94], [7.938, 6.346, 15.484], [0.026, 9.623, 10.31], [8.942, 9.788, 9.813], [0.467, 5.274, 8.507], [5.994, 10.333, 11.553], [8.77, 8.576, 14.404], [3.358, 0.699, 15.007], [6.55, 6.152, 5.992], [5.364, 9.68, 22.883], [7.829, 8.261, 21.54], [2.814, 9.804, 22.996], [5.286, 4.836, 20.942], [6.131, 8.225, 14.704], [0.111, 1.076, 20.996], [7.484, 2.752, 17.178], [10.337, 9.831, 23.039], [9.665, 1.257, 22.686], [3.784, 8.204, 16.76], [0.083, 8.109, 21.012], [6.577, 5.988, 19.211], [9.432, 4.594, 22.553], [6.79, 0.831, 16.635], [6.566, 8.206, 17.661], [9.066, 6.623, 19.398], [3.984, 9.998, 18.704], [0.61, 2.822, 19.169], [2.925, 6.461, 22.924], [7.853, 4.409, 21.369], [4.733, 1.347, 18.969], [0.429, 2.92, 22.832], [8.298, 6.287, 23.014], [6.585, 9.865, 21.313], [6.326, 2.733, 18.78], [2.613, 6.19, 15.427], [4.028, 1.948, 17.137], [2.262, 6.401, 17.357], [5.393, 1.205, 21.077], [4.831, 8.231, 18.627], [4.068, 8.143, 22.434], [1.758, 2.916, 21.307], [7.771, 10.01, 17.834], [2.581, 8.17, 21.02], [1.47, 9.867, 21.39], [0.114, 4.714, 20.905], [4.12, 0.957, 22.687], [0.161, 0.879, 18.795], [1.235, 6.536, 19.264], [9.49, 7.936, 22.591], [0.238, 6.346, 22.895], [5.284, 8.153, 20.693], [2.659, 4.708, 21.079], [9.025, 1.476, 17.638], [5.646, 1.647, 23.695], [5.054, 4.518, 18.949], [8.957, 8.405, 17.25], [8.516, 2.866, 23.395], [6.794, 6.235, 21.496], [-0.058, 4.839, 18.814], [7.904, 0.777, 21.965], [8.671, 4.296, 17.818], [4.188, 4.844, 22.588], [7.933, 6.445, 17.755], [1.224, 9.741, 19.383], [1.19, 0.614, 17.025], [1.534, 4.581, 17.57], [3.344, 2.921, 22.757], [9.229, 9.91, 19.218], [1.205, 8.222, 17.16], [7.398, 3.68, 15.127], [5.417, 6.673, 22.87], [2.598, 1.052, 21.165], [1.552, 6.371, 21.326], [8.949, 4.763, 14.144], [6.487, 10.298, 19.311], [5.876, 4.2, 23.374], [3.812, 3.02, 19.531], [2.261, 9.61, 15.991], [3.959, 6.239, 18.486], [10.396, 8.153, 18.849], [6.706, 2.714, 22.455], [1.75, 4.923, 13.887], [10.151, 6.258, 17.205], [4.287, 7.249, 14.954], [0.819, 9.188, 14.74], [0.743, 2.801, 16.502], [5.534, 10.35, 15.068], [0.337, 1.654, 13.035], [10.309, 6.195, 14.251], [2.438, 1.975, 12.094], [0.23, 7.992, 10.532], [10.167, 7.69, 15.747], [5.309, 5.47, 14.447], [10.212, 3.346, 14.512], [-0.037, 8.114, 12.906], [5.856, 4.451, 16.915], [3.221, 10.396, 12.742], [3.401, 8.806, 14.234]]}, "run_times": ["melt and quench of 2 cells with the learned potential PET-MAD, 64 runs (161 atoms): 2,062 to 7,058 s each on 4 vCPUs (AMD EPYC, Intel Xeon).", "r²SCAN relaxation, 128 runs (161 atoms): 92 to 856 s each on 16 vCPUs (AMD EPYC, Intel Xeon).", "HSE06 single point, 4 runs (161 atoms): 427 to 442 s each on 16 vCPUs (AMD EPYC)."]}